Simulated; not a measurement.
{"formula": "Li2AlO(BO3)", "space_group": "P2_1/c", "property": "spin–orbit splittings at the band edges", "method": {"name": "r²SCAN with spin–orbit coupling", "program": "dft", "known_error": "In our tests on 11 semiconductors with no atom heavier than tellurium, r²SCAN's split-off energies were typically 5% under the measured ones (in Carrier and Wei, arXiv:cond-mat/0403409), while its gaps are usually too narrow, and its spin splittings have had only one test against measurement (Sakano et al., arXiv:1205.3005)."}, "notes": ["The bands, and so the gap, were made self-consistent with spin–orbit coupling, with no atom moved.", "The crystal has an inversion, which with time reversal keeps every level twofold, so no band's spins are split.", "Coordinates of k are in the reciprocal axes of the conventional cell.", "The remaining notes are on the crystal's structure and ground state.", "The gap in r²SCAN is typically 20 to 30% too narrow, by our tests."], "values": {"r²SCAN_gap_without_the_coupling_eV": 5.67, "r²SCAN_gap_with_the_coupling_eV": 5.67, "valence_top_at": "zone-boundary point k = (0.5, 0.5, 0)", "conduction_bottom_at": "Γ", "valence_spin_splitting_meV": 0, "valence_spin_splitting_coefficient_α_eV_Å": 0, "conduction_spin_splitting_meV": 0, "conduction_spin_splitting_coefficient_α_eV_Å": 0}, "structure": {"cell": {"a": 6.282, "b": 5.049, "c": 10.27, "beta": 95.79}, "sites": [["Li", "4e", 0.1061, 0.1368, 0.2882], ["Li", "4e", 0.2257, 0.1714, 0.5721], ["Al", "4e", 0.4988, 0.6489, 0.658], ["B", "4e", 0.2013, 0.6773, 0.4409], ["O", "4e", 0.0505, 0.7022, 0.8598], ["O", "4e", 0.2642, 0.087, 0.9206], ["O", "4e", 0.3026, 0.6942, 0.0495], ["O", "4e", 0.3992, 0.1441, 0.2157]], "relaxed_in": "r²SCAN", "starting_structure": "a measured one from the Crystallography Open Database"}, "ground_state": {"method": "r²SCAN", "program": "dft", "energy_above_hull_meV_per_atom": 13, "magnetic_order": "none"}, "notes_on_the_results": {"notes": ["Without the coupling, neither edge is a threefold level that lies clear of the other bands, so no split-off energy is given."]}, "run_times": {"this_property": ["r²SCAN+SOC single point with band energies (32 atoms, 32 k-points, with a search for the band edges over many further k-points): 18 s on 16 vCPUs (AMD EPYC)."]}}